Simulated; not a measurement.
{"property": "binding of a point defect to a dislocation", "host": "AlP", "host_structure": "zinc-blende", "dislocation": "30° Shockley partial", "burgers_vector": "1/6⟨112⟩, 2.24 Å long", "line": "⟨110⟩", "glide_plane": "{111}", "core": "Al core", "form": "glide set, with its core atoms paired along the line", "defect": "Au in place of Al", "series": ["Substitutes for Al, and its vacancy, at the 30° Shockley partial (Al core) in AlP, by defect", "Au in place of Al at the dislocations of AlP, by dislocation"], "definition": "The defect's energy in the perfect crystal less that at its best place found at the core, each over the same cell without it, so that a positive value means attraction. The defect is defined by the atoms added and removed, and may take any shape. The main value has the Fermi level 55% of the way up each method's own gap, which is about as near to the middle as the clean cores stay neutral in HSE06, and on each side the charge that HSE06 makes stable there, among those found. The cores' own bands keep their filling.", "cell": "A periodic cell of 576 atoms, 15.5 Å long along the line, has two straight dislocations of opposite sign, joined by a ribbon of intrinsic stacking fault. Each lies 19 Å from the nearest other, and the cell was strained to cancel its mean stress, except along the line. The two cores are chemically unlike, and can carry opposite charges, which shifts each one's electrostatic potential. One dislocation takes the defect.", "method": "Plane-wave PAW DFT in our DFT code, at 0 K, with no vibrations or spin–orbit coupling. Every run has a cutoff of 330 eV (the middle of its fade, and below the program's default for many elements) and Gaussian smearing of 0.01 eV. r²SCAN relaxed the structures, at its own lattice. The values in HSE06 and a dielectric-dependent r²SCAN hybrid (13.6% exact exchange, which is 1/ε∞ in r²SCAN) are single points on those. Each supercell's energy follows our DFT code's search for lower electronic states, magnetic ones included. The reference is a perfect supercell of 576 atoms with the same length along the line. Forces are under 0.02 eV/Å, at the k-point (¼, ¼, ¼). Charged cells have Kumagai and Oba's correction, with r²SCAN's static permittivity (a mean of 9.5), and the two cells are aligned by the potential at the atoms farthest from the cores. A charge counts only where our own test finds its carriers bound to the defect, and not spread through the cell or along a core. A carrier that only a hybrid's own relaxation would trap is missed.", "search": "At the core the learned potential PET-MAD made 62 relaxations, from unlike sites and from random leaps. At each charge of the main search another learned potential relaxed 42 starts. DFT relaxed 30 structures: the lowest of those and some sites picked for their strain or bonding, and at other charges its own lowest and some with a bond opened, and some for their likeness to the crystal's best. The perfect crystal was searched likewise, with 8 in DFT.", "known_errors": "This kind of calculation missed its small check against measurements. In Si, r²SCAN binds neutral O 44% and neutral B 90% more strongly than measured, and neutral Au 53% more weakly, though measurements average over sites. A weaker check of sites, mostly against images of nitride alloys, passed with 9 of 10: in eight cases in GaN, AlN and diamond (four from one experiment) r²SCAN puts the solute on the observed side of the core, as its size alone would, and in GaN it picks the dislocation that gathers more Al, but not the one that gathers more Mg. Binding energies in other hosts, and the charge levels, are unchecked. In 15 repeats, a cell with 1.8 times the atoms changed r²SCAN's binding by 0.025 eV (3%) on average, and by up to 0.08 eV (20%) for a charged dopant in GaAs. In 5, a longer line changed it by 0.016 eV (1%) on average. In 29 random cases, two searches from different seeds, one twice as wide and neither with exchanges of atoms, gave main values within 0.05 eV in 25. For a vacancy and an interstitial in SiC they differed by 0.6 and 0.7 eV (19 and 66%). In 6 cases the energy at some charge differed by over 0.1 eV, so the other charges and the levels are less sure. On 67 bindings in 14 semiconductors, r²SCAN in VASP differed by 0.024 eV (2%) on average, and at most by 0.18 eV (43%), for Cu in InP. That leaves out five in which VASP ended in another spin state, and those in which it gave no value. In 58 tests of r²SCAN, PBEsol and RPBE on small cells, these settings gave forces within 0.5% of those at 600 eV with the default cores.", "doubts": ["Some of these results are doubtful; see the notes after them."], "charge": {"at_the_core": 0, "in_the_perfect_crystal": -1}, "binding_energy_eV": {"r²SCAN": 2.19, "HSE06": 2.29, "dielectric-dependent r²SCAN hybrid": 2.29}, "agreement": "All find attraction. They span 0.10 eV, or 4% of their mean size.", "by_charge": {"+3": {"r²SCAN at the core": "3 P at 2.34–2.44 Å, 1.0 μB, but not stable while the clean core is neutral, so the core itself may hold these carriers", "r²SCAN in the perfect crystal": "not calculated"}, "+2": {"r²SCAN at the core": "3 P + 1 Al at 2.34–2.62 Å, 0.0 μB, but not stable while the clean core is neutral, so the core itself may hold these carriers", "r²SCAN in the perfect crystal": "4 P at 2.42–2.43 Å, 0.0 μB, and metastable, as freeing carriers to a band gains 0.24 eV"}, "+1": {"r²SCAN at the core": "3 P + 1 Al at 2.35–2.63 Å, 1.0 μB, but not stable while the clean core is neutral, so the core itself may hold these carriers", "r²SCAN in the perfect crystal": "4 P at 2.44 Å, 3.0 μB"}, "0": {"r²SCAN at the core": "3 P + 1 Al at 2.35–2.64 Å, 0.0 μB", "r²SCAN in the perfect crystal": "4 P at 2.42–2.43 Å, 0.0 μB", "binding_eV": {"r²SCAN": 2.5, "HSE06": 2.62}}, "−1": {"r²SCAN at the core": "4 P at 2.42–2.44 Å, 1.0 μB, and metastable, as freeing carriers to a band gains 0.99 eV", "r²SCAN in the perfect crystal": "4 P at 2.43–2.44 Å, 1.0 μB"}, "−2": {"r²SCAN at the core": "4 P at 2.43–2.51 Å, 0.0 μB, but not stable while the clean core is neutral, so the core itself may hold these carriers", "r²SCAN in the perfect crystal": "4 P at 2.43 Å, 0.0 μB"}}, "charge_levels": {"about": "Transitions between the charges that count, in eV above the perfect crystal's valence edge, so with no shallow, hydrogen-like ones. HSE06 has only the charges that r²SCAN makes stable, or nearly so, in or near its gap, at the core or in the crystal. The core's are given only within the window in which the clean core stays neutral, as judged by the clean array's bands and by opening a bond to trap two carriers. Here it's narrowed by a deeper trap, which separate runs found by relaxing a guest's charged form without the guest.", "r²SCAN": {"crystal's_gap": 1.92, "in_the_perfect_crystal": {"+1/0": 0.28, "0/−1": 0.74, "−1/−2": 1.3}, "window": [1.04, 1.85], "at_the_core": "none found", "binding_eV_with_the_Fermi_level_at_the_window's_ends": [2.21, 0.84]}, "HSE06": {"crystal's_gap": 2.28, "in_the_perfect_crystal": {"+1/0": 0.42, "0/−1": 0.92, "−1/−2": 1.48}, "window": [1.26, 2.28], "at_the_core": "none found", "binding_eV_with_the_Fermi_level_at_the_window's_ends": [2.29, 0.47]}}, "by_place": {"about": "r²SCAN's binding at each unlike place that it relaxed, with the charge 0 there and in the perfect crystal. It leaves out 1 where the defect didn't hold that charge or the other dislocation changed, which may be lower.", "columns": ["x from the core's middle (Å)", "y", "the clean site's volume (% over the crystal's)", "nearest atoms", "binding (eV)"], "rows": [[0.1, 0.6, 4.0, "3 P + 1 Al at 2.35–2.64 Å", 2.5], [0.1, 0.6, 3.0, "3 P + 1 Al at 2.35–2.65 Å", 2.45], [-2.7, 0.5, -0.7, "3 P + 1 Al at 2.36–2.58 Å", 2.0], [-1.0, 3.5, -4.9, "4 P at 2.41–2.44 Å", 1.06], [1.8, -2.9, 4.5, "4 P at 2.44–2.48 Å", 1.01]]}, "structures_in_r²SCAN": {"about": "Of the main states. Atoms are given in Å from the guest, with z along the line, and at the core y normal to {111}. The crystal's nearest neighbours are 2.37 Å apart. A Löwdin charge depends on its basis, and suits only a comparison of the two places.", "clean_core": {"period_ang": 7.75, "in_7.75_ang_of_line": {"rings_of_3_4_5_or_7_atoms": {"5": 3}, "atoms_without_their_four_usual_neighbours": {"Al bonded to 1 Al and 3 P": 2}}, "shortest_and_longest_bonds_ang": {"Al–P": [2.32, 2.46], "Al–Al": [2.59, 2.59]}, "least_and_greatest_bond_angle_deg": [87, 127]}, "at_the_core": {"ang_from_the_core's_middle": 0.6, "side": "the extra half-plane's (compressed)", "clean_site's_Voronoi_volume_percent_over_the_crystal's": 4.0, "clean_site's_neighbours": {"Al": 1, "P": 3}, "electron's_potential_energy_at_the_clean_site_over_the_far_atoms'_eV": 0.92, "nearest_atoms": "3 P + 1 Al at 2.35–2.64 Å", "ang_off_its_site": 0.11, "host_atoms_that_moved_over_0.3_bonds": 0, "Lowdin_charge_e": 0.67, "moment_added_to_the_cell_muB": 0.0, "atoms": ["Au 0.00 0.00 0.00", "P -2.08 -1.10 0.02", "P 0.06 2.37 -0.40", "P 1.98 -1.05 -1.02", "Al -0.13 0.02 2.64", "Al 3.11 -0.25 0.90", "P 1.96 -1.02 2.84", "Al -1.11 3.10 1.47", "Al -3.02 -0.23 -2.03", "Al -3.26 -0.25 1.84", "Al 2.25 3.03 -0.66", "Al -1.77 -3.42 0.21", "Al -1.05 2.98 -2.35", "Al 1.75 -3.36 -1.32", "P -0.01 2.25 3.35", "P 3.32 2.13 1.22", "P -3.28 2.14 1.65", "Al 3.15 -0.23 -2.83"]}, "in_the_perfect_crystal": {"nearest_atoms": "4 P at 2.43–2.44 Å", "ang_off_its_site": 0.01, "host_atoms_that_moved_over_0.3_bonds": 0, "Lowdin_charge_e": 0.73, "moment_added_to_the_cell_muB": 1.0, "guest's_Hirshfeld_moment_muB": 0.24, "charge_correction_eV": 0.09, "atoms": ["Au 0.00 0.00 0.00", "P 0.09 2.43 -0.01", "P -2.26 -0.89 -0.01", "P 1.10 -0.78 -2.03", "P 1.11 -0.79 2.02", "Al -3.31 -0.04 1.91", "Al -1.06 3.14 1.91", "Al -3.32 -0.04 -1.92", "Al -1.07 3.14 -1.92", "Al 3.31 0.00 -1.95", "Al 3.31 0.00 1.95", "Al 1.10 -3.13 -1.95", "Al 1.10 -3.13 1.95", "Al 0.02 -0.01 3.91", "Al 0.01 -0.01 -3.92", "Al 2.27 3.20 0.00", "Al -2.26 -3.21 0.00"]}}, "notes_on_the_results": {"doubts": ["In HSE06 the clean cell would itself take up charge at that Fermi level, so the neutral line isn't the true reference there."]}, "run_times": ["r²SCAN relaxation of the host alone in the dipole's cell, with a search for lower electronic states, in our DFT code (576 atoms): 26 s on one H100.", "a search of a defect's sites and shapes, with the learned potential PET-MAD, 2 runs (576 atoms): 223 to 298 s each on 16 vCPUs (AMD EPYC 9755).", "r²SCAN relaxation of the defect in the dipole's cell, with a search for lower electronic states, in our DFT code, 30 runs (576 atoms): 37 to 222 s each on one H100.", "relaxations with a learned potential, and not DFT, 11 runs (576 atoms): 3 to 12 s each on one shared H100.", "r²SCAN relaxation of the host after the guest has left, in the dipole's cell, with a search for lower electronic states, in our DFT code, 3 runs (576 atoms): 26 to 39 s each on one H100.", "HSE06 single point of the defect in the dipole's cell, with a search for lower electronic states, in our DFT code, 5 runs (576 atoms): 49 to 53 s each on one H100.", "HSE06 single point of the host alone in the dipole's cell, with a search for lower electronic states, in our DFT code (576 atoms): 45 s on one H100.", "r²SCAN relaxation of carriers that the clean core traps, in the dipole's cell, with a search for lower electronic states, in our DFT code, 2 runs (576 atoms): 24 to 43 s each on one H100.", "HSE06 single point of carriers that the clean core traps, in the dipole's cell, with a search for lower electronic states, in our DFT code (576 atoms): 45 s on one H100.", "dielectric-dependent r²SCAN hybrid single point of the defect in the dipole's cell, with a search for lower electronic states, in our DFT code (576 atoms): 70 s on one H100.", "dielectric-dependent r²SCAN hybrid single point of the host alone in the dipole's cell, with a search for lower electronic states, in our DFT code (576 atoms): 65 s on one H100.", "r²SCAN relaxation of the host alone in the perfect supercell, with a search for lower electronic states, in our DFT code (576 atoms): 24 s on one H100.", "r²SCAN relaxation of the defect in the perfect supercell, with a search for lower electronic states, in our DFT code, 8 runs (576 atoms): 36 to 223 s each on one H100.", "HSE06 single point of the defect in the perfect supercell, with a search for lower electronic states, in our DFT code, 5 runs (576 atoms): 51 to 438 s each on one H100.", "HSE06 single point of the host alone in the perfect supercell, with a search for lower electronic states, in our DFT code (576 atoms): 44 s on one H100.", "dielectric-dependent r²SCAN hybrid single point of the defect in the perfect supercell, with a search for lower electronic states, in our DFT code (576 atoms): 99 s on one H100.", "dielectric-dependent r²SCAN hybrid single point of the host alone in the perfect supercell, with a search for lower electronic states, in our DFT code (576 atoms): 68 s on one H100."]}